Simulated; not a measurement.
{"formula": "Co3Ga", "space_group": "P6_3/mmc", "property": "plasma frequency and Fermi velocity", "method": {"name": "r²SCAN", "program": "The DFT code and BoltzTraP2 26.3.1", "known_error": "In our tests on 28 metals, its plasma frequencies missed the measured ones by 13% in the median and were mostly too high, most of all in the magnets Fe and FeSn, at 1.7 and 2.6 times the measured."}, "notes": ["BoltzTraP2 interpolated the bands from 1120 irreducible k-points. The sums over the Fermi surface are at 300 K, without spin–orbit coupling. The plasma frequency is Drude's, unscreened. All electrons are taken to have one mean free path λ, which isn't calculated. Correlations that make electrons heavier are left out.", "These are the figures of the magnetic order that is given, and can change much with that order.", "The remaining notes are on the crystal's structure and ground state.", "r²SCAN puts the magnetic metals Cr, Fe and Co too low in energy beside many of their compounds, so one that has been made can seem unstable, most of all where that element is among its competing phases.", "r²SCAN can give a metal moments that are too large, or that the real one lacks, and can choose the wrong order."], "caution": "The crystal's structure or ground state is in some doubt; see the notes after the results.", "values": {"plasma_frequency_eV": 5.8, "rms_fermi_velocity_1e5_m_per_s": 3.5, "resistivity_times_mean_free_path_1e-16_ohm_m2": 7.43, "lowest_plasma_frequency_eV": 5.34, "highest_plasma_frequency_eV": 6.62, "resistivity_times_mean_free_path_along_best_axis_1e-16_ohm_m2": 6.55, "resistivity_times_mean_free_path_along_worst_axis_1e-16_ohm_m2": 7.96, "spin_polarisation_of_current_percent": 60}, "structure": {"cell": {"a": 5.035, "c": 4.147}, "sites": [["Co", "6h", 0.8343, 0.6686, 0.25], ["Ga", "2c", "1/3", "2/3", 0.25]], "relaxed_in": "r²SCAN", "starting_structure": "a calculated one from the Materials Project"}, "ground_state": {"method": "r²SCAN", "program": "dft", "energy_above_hull_meV_per_atom": 82, "magnetic_order": "ferromagnetic"}, "notes_on_the_results": {"notes": ["The plasma frequency is 5.34 eV in the ab plane and 6.62 along c, with a root mean square of 5.80.", "The resistivity times λ is 7.96 × 10⁻¹⁶ Ω m² in the ab plane and 6.55 along c, with a harmonic mean of 7.43.", "The mean plasma frequency is 5.19 eV for the majority spin and 2.59 eV for the minority spin, which add in squares. In these sums the two spins have 0.16 and 1.03 states per eV and atom, with root-mean-square velocities of 8.51 and 1.69 × 10⁵ m/s. With one relaxation time, the current's spin polarisation is 60%, in favour of the majority spin.", "The remaining notes are on the crystal's structure and ground state.", "The search of magnetic orders also led to another form, with space group Cmcm and 11.41 Å³ per atom, which is 3 meV per atom lower.", "Another structure of this formula, one built by analogy with a form of Fe₃Ga, in space group Fm-3m, lies 71 meV per atom below the crystal."]}, "run_times": {"this_property": ["r²SCAN single point with band energies, 8 runs (8 atoms, 1,200 k-points, spin-polarised): from 9 s (bands at 72 k-points) to 23 s (bands at 320 k-points) on 16 vCPUs (AMD EPYC), summing to 2.4 min.", "BoltzTraP2, band interpolation and Boltzmann transport, 4 runs (8 atoms): from 32 s (17 bands, 444 irreducible k-points) to 55 s (17 bands, 1,120 irreducible k-points) on 4 vCPUs (AMD EPYC), summing to 2.8 min.", "Together these used 50 vCPU-minutes."]}}